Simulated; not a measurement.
{"formula": "Ba6Ge25", "space_group": "P4_132", "property": "sound speeds, the Debye temperature, and rough estimates of the thermal conductivity", "method": {"name": "Christoffel's equation for sound, starting from the crystal as relaxed in revPBE", "program": "dft", "run_in": "revPBE", "by_quantity": ["Debye temperature, longitudinal speed of sound, transverse speed of sound: revPBE, from the elastic constants"], "in_general": "The elastic constants, from strained cells in the ground state's own method, give the speeds and the Debye temperature. Cahill's model gives the conductivity of a glass, and Slack's formula a rough one for the crystal, with no scattering calculated and the anharmonicity guessed from Poisson's ratio. In our test on 51 measured crystals, with r²SCAN's elastic constants, Slack's was typically off by a factor of 2.6, either way. The ground state's own program gives the stresses. Our own scripts fit the elastic constants to them, and apply the published formulas."}, "caution": "Some of these results are doubtful; see the notes after them.", "structure": {"cell": {"a": 14.934}, "sites": [["Ba", "4a", 0.375, 0.375, 0.375], ["Ba", "8c", 0.0578, 0.0578, 0.0578], ["Ba", "12d", 0.125, 0.188, 0.438], ["Ge", "8c", 0.2172, 0.2172, 0.2172], ["Ge", "8c", 0.8257, 0.8257, 0.8257], ["Ge", "12d", 0.125, 0.8286, 0.0786], ["Ge", "24e", -0.0019, 0.2952, 0.0423], ["Ge", "24e", 0.0107, 0.3739, 0.3171], ["Ge", "24e", 0.085, 0.5832, 0.6473]], "relaxed_in": "revPBE", "starting_structure": "a measured one from the Crystallography Open Database"}, "values": {"longitudinal_sound_speed_of_a_polycrystal_in_km/s": 3.32, "shear_sound_speed_of_a_polycrystal_in_km/s": 1.85, "Debye_mean_of_the_sound_speeds_in_km/s": 2.06, "highest_sound_speed_in_any_direction_in_km/s": 3.34, "lowest_sound_speed_in_any_direction_in_km/s": 1.82, "acoustic_impedance_of_a_polycrystal_in_MRayl": 17.5, "Debye_temperature_from_the_elastic_constants_in_K": 205, "least_lattice_thermal_conductivity_at_300_K_by_Cahill's_model_in_W/(m_K)": 0.42, "lattice_thermal_conductivity_at_300_K_by_Slack's_formula_in_W/(m_K)": null}, "notes_on_the_results": {"notes": ["Sound, from the elastic constants by the DFT code's revPBE: in a polycrystal 3.32 km/s lengthwise and 1.85 in shear, from a bulk modulus of 34.1 GPa, a shear modulus of 18.1 GPa and a density of 5.26 g/cm³. Its acoustic impedance is 17.5 MRayl.", "The three waves' speeds in km/s are 3.30, 1.87 and 1.87 along a. Over all directions they range from 1.82 to 3.34.", "Debye temperature: 205 K, from a mean speed of 2.06 km/s, which is over the single crystal's directions and weights the slowest waves most.", "Cahill's model gives 0.42 W/(m K) at 300 K for the conductivity that its lattice would have as a glass, which is roughly the least that it could have.", "In revPBE it is a metal, whose electrons carry and scatter heat, so Slack's estimate is left out.", "A strain moves atoms by up to 0.24 Å, so a constant may depend on the strain's size."]}, "run_times": {"this_calculation": ["revPBE relaxation in a fixed cell for the elastic constants, 4 runs (124 atoms, 4×4×4 k-mesh): from 2.5 h (11 steps) to 8.5 h (17 steps) on 32 vCPUs, summing to 17 h.", "revPBE relaxation in a fixed cell for the elastic constants, 3 runs (124 atoms, 4×4×4 k-mesh): from 53 min (2 steps) to 3.6 h (7 steps) on 16 vCPUs, summing to 7.6 h.", "revPBE single point for the elastic constants (124 atoms, 4×4×4 k-mesh): 30 min on 16 vCPUs (Intel Xeon).", "Together these used 667 vCPU-hours."]}}